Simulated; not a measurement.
{"formula": "Nd4Re2O11", "space_group": "P4_2/n", "property": "Bader charges", "method": {"name": "r²SCAN, with Bader's analysis of the density", "program": "our DFT code", "known_error": "In our tests on ten compounds of lanthanides with 4f in the core, our DFT code's charge on the lanthanide was 0.03 to 0.08 e higher than VASP's, and no other element's differed by more."}, "notes": ["Sites are numbered by element in the order of the structure's list, and are given only where an element's atoms differ by 0.05 e or more.", "A Bader charge is not an oxidation state: in a salt it's usually smaller, and in an alloy it also counts how the atoms share the space.", "Our own script averages the atoms' charges, and gives any maximum of the density on a bond between two like atoms of a non-metal or metalloid to those atoms.", "The values leave out spin–orbit coupling.", "The remaining notes are on the crystal's structure and ground state.", "Nd is calculated as trivalent, with its 4f electrons held in the core, so their moment and levels are left out. Its PAW file is pslibrary's, regenerated with an added f projector that was set by agreement with VASP.", "The ground state's values with spin–orbit coupling are our DFT code's without it, plus the changes that VASP finds in r²SCAN, since our DFT code can't add it with our PAW files that hold 4f electrons in the core."], "structure": {"origin_choice": 2, "cell": {"a": 12.723, "c": 5.618}, "sites": [["Nd", "8g", 0.1115, 0.694, 0.0696], ["Nd", "8g", 0.1175, 0.1847, 0.4985], ["Re", "8g", 0.0232, 0.5855, 0.5694], ["O", "2a", 0.25, 0.25, 0.25], ["O", "2b", 0.25, 0.25, 0.75], ["O", "8g", 0.0015, 0.0913, 0.1943], ["O", "8g", 0.0303, 0.3098, 0.2079], ["O", "8g", 0.0438, 0.8714, 0.2843], ["O", "8g", 0.0443, 0.3429, 0.691], ["O", "8g", 0.1472, 0.6966, 0.4897]], "relaxed_in": "r²SCAN", "starting_structure": "a measured one from the Crystallography Open Database"}, "values": {"mean_charges_e": {"Nd": 2.24, "Re": 2.41, "O": -1.25}, "charges_of_unlike_sites_e": {"O1": -1.4, "O2": -1.4, "O3": -1.14, "O4": -1.27, "O5": -1.2, "O6": -1.24, "O7": -1.35}, "mean_basin_volumes_Å3": {"Nd": 16.2, "Re": 9.8, "O": 13.0}}, "ground_state": {"method": "r²SCAN", "program": "our DFT code", "energy_above_hull_meV_per_atom": 0, "magnetic_order_without_4f_moments": "none"}, "notes_on_the_results": {"notes": ["The remaining notes are on the crystal's structure and ground state.", "At its size, the gap in r²SCAN is typically 20 to 40% too narrow, by our tests, and can be under half the real one."]}, "run_times": {"this_property": ["Our DFT code, r²SCAN single point with Bader charges (68 atoms, 63 k-points): 84 s on 16 vCPUs (Intel Xeon)."]}}